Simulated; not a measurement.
{"formula": "MgNiIr", "space_group": "Imma", "property": "plasma frequency and Fermi velocity", "method": {"name": "r²SCAN", "program": "The DFT code and BoltzTraP2 26.3.1", "known_error": "In our tests on 28 metals, its plasma frequencies missed the measured ones by 13% in the median and were mostly too high, most of all in the magnets Fe and FeSn, at 1.7 and 2.6 times the measured."}, "notes": ["BoltzTraP2 interpolated the bands from 1000 irreducible k-points. The sums over the Fermi surface are at 300 K, without spin–orbit coupling. The plasma frequency is Drude's, unscreened. All electrons are taken to have one mean free path λ, which isn't calculated. Correlations that make electrons heavier are left out.", "These are the figures of the magnetic order that is given, and can change much with that order."], "caution": "The crystal's structure or ground state is in some doubt; see the notes after the results.", "structure": {"cell": {"a": 4.794, "b": 5.112, "c": 7.076}, "sites": [["Mg", "4e", 0, 0.25, 0.6261], ["Ni", "4c", 0.25, 0.25, 0.25], ["Ir", "4a", 0, 0, 0]], "relaxed_in": "r²SCAN", "starting_structure": "a calculated one from the Alexandria database"}, "values": {"plasma_frequency_eV": 4.24, "rms_fermi_velocity_1e5_m_per_s": 3.82, "resistivity_times_mean_free_path_1e-16_ohm_m2": 11.9, "lowest_plasma_frequency_eV": 3.63, "highest_plasma_frequency_eV": 5.11, "resistivity_times_mean_free_path_along_best_axis_1e-16_ohm_m2": 9.13, "resistivity_times_mean_free_path_along_worst_axis_1e-16_ohm_m2": 14.6, "spin_polarisation_of_current_percent": -1}, "ground_state": {"method": "r²SCAN", "program": "dft", "energy_above_hull_meV_per_atom": 15, "magnetic_order": "ferromagnetic", "kind_of_order_is_decided_in_this_method": false}, "notes_on_the_results": {"notes": ["The plasma frequency is 5.11 eV along b, 3.83 along c and 3.63 along a, with a root mean square of 4.24.", "The resistivity times λ is 9.13 × 10⁻¹⁶ Ω m² along b, 13.4 along c and 14.6 along a, with a harmonic mean of 11.9.", "The mean plasma frequency is 2.99 eV for the majority spin and 3.01 eV for the minority spin, which add in squares. In these sums the two spins have 0.34 and 0.34 states per eV and atom, with root-mean-square velocities of 3.82 and 3.82 × 10⁵ m/s. With one relaxation time, the current's spin polarisation is 1%, in favour of the minority spin.", "The remaining notes are on the crystal's structure and ground state.", "The magnetic order is undecided, since the lowest states are too close to rank with confidence. DFT often gives a metal weak moments that the real one lacks, so this one's may not be real."]}, "run_times": {"this_property": ["r²SCAN single point with band energies, 6 runs (6 atoms, 1,152 k-points, spin-polarised): from 17 s (bands at 171 k-points) to 23 s (bands at 320 k-points) on 16 vCPUs (AMD EPYC), summing to 2.0 min.", "BoltzTraP2, band interpolation and Boltzmann transport, 3 runs (6 atoms, 16 bands): from 11 s (171 irreducible k-points) to 15 s (1,000 irreducible k-points) on 4 vCPUs (Intel Xeon), summing to 39 s.", "Together these used 35 vCPU-minutes."]}}